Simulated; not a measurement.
{"formula": "KV2TeO8", "space_group": "C2/m", "property": "electric field gradients and quadrupole couplings", "method": {"name": "r²SCAN", "program": "dft", "known_error": "In our tests on 74 crystals, 83 quadrupole couplings of various elements lay typically 10% from the measured ones, and within 25% four times in five, though small ones can be far off."}, "notes": ["The gradients are for atoms at rest. Vzz is the tensor's principal value of largest size. A coupling is the size of eQVzz/h, for the isotope's tabulated quadrupole moment Q (Stone, IAEA, INDC(NDS)-0833, 2021). A site's number counts its element's sites in the structure's order.", "Spin–orbit coupling is left out, which can move the gradients at and beside Te. In our tests it moved some heavy elements' by next to nothing, and Bi's in Bi₂Se₃ by over half."], "caution": "Some of these results are doubtful; see the notes after them.", "values": {"sites": {"K": {"Vzz_1e21_V_per_m2": -2.2, "asymmetry": 0.31, "isotope": "39K", "quadrupole_coupling_size_MHz": 3.2, "highest_NQR_line_MHz": 1.63}, "V": {"Vzz_1e21_V_per_m2": 2.68, "asymmetry": 0.48, "Vzz_axis": "at 88° to its shortest bond (to O)", "isotope": "51V", "quadrupole_coupling_size_MHz": 3.37, "highest_NQR_line_MHz": 0.705}, "Te": {"Vzz_1e21_V_per_m2": 3.48, "asymmetry": 0.49}, "O1": {"Vzz_1e21_V_per_m2": 9.22, "asymmetry": 0.08, "isotope": "17O", "quadrupole_coupling_size_MHz": 5.71, "highest_NQR_line_MHz": 1.71}, "O2": {"Vzz_1e21_V_per_m2": 0.76, "asymmetry": 0.44, "isotope": "17O", "quadrupole_coupling_size_MHz": 0.472, "highest_NQR_line_MHz": 0.137}, "O3": {"Vzz_1e21_V_per_m2": 10.6, "asymmetry": 0.23, "isotope": "17O", "quadrupole_coupling_size_MHz": 6.57, "highest_NQR_line_MHz": 1.95}}}, "structure": {"cell": {"a": 8.708, "b": 5.711, "c": 7.771, "beta": 94.2}, "sites": [["K", "2a", 0, 0, 0], ["V", "4i", 0.3752, 0, 0.7074], ["Te", "2c", 0, 0, 0.5], ["O", "4i", 0.2272, 0, 0.5427], ["O", "4i", 0.3102, 0, 0.8958], ["O", "8j", 0.0152, 0.242, 0.3165]], "relaxed_in": "r²SCAN", "starting_structure": "a calculated one from the Alexandria database"}, "ground_state": {"method": "r²SCAN", "program": "dft", "energy_above_hull_meV_per_atom": 53, "magnetic_order": "none"}, "notes_on_the_results": {"notes": ["By Löwdin's projections, V's d orbitals hold 3.28 electrons, and dxy + dx²−y² − (dxz + dyz)/2 − dz² is +0.09, with z along the axis of Vzz. These counts move charge from anions to cations, so they compare only between sites with like neighbours, and to about 0.03 electron. A positive imbalance makes Vzz more positive, but uneven p orbitals, which aren't counted, often outweigh it.", "At K, Te, O1, O2 and O3, a coarser mesh of k-points may change the gradient by up to a quarter, or by 0.04 × 10²¹ V/m² where it is small.", "The remaining notes are on the crystal's structure and ground state.", "The ground state's Fermi level lies about 0.3 eV above a gap of about 2.3 eV, with 1 electron between them for every 12 atoms, and about 0.6 eV below a gap of about 0.4 eV, with 1 hole between them for every 12 atoms."]}, "run_times": {"this_property": ["r²SCAN single point with electric field gradients, 2 runs (12 atoms): 8 s (968 k-points) and 15 s (480 k-points) on 16 vCPUs.", "r²SCAN single point (12 atoms, 480 k-points): 20 s on 16 vCPUs (Intel Xeon).", "Together these used 11 vCPU-minutes."]}}